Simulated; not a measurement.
{"formula": "Mg2CrGa3", "space_group": "Cmcm", "property": "magnetic ground state among collinear orders", "method": {"name": "r²SCAN", "program": "dft", "known_error": "On metals of V to Ni other than oxides and halides in our tests, it told rightly whether a magnet has a net moment or is an antiferromagnet in 82 of 96, made strong magnets' net moments 14% too large on average, and gave moments to 13 of 22 that have no magnetic order. Its competing phases and elements may have used any of our builds. Put on one zero, their energies agreed within 0.13 meV per atom in nine of ten, but about one magnetic run in fifty ended in another state."}, "notes": ["The moments are spins alone, and a site's is that within a sphere whose radius is about 0.4 of its atom's shortest bond.", "Plain r²SCAN's moments in the antiferromagnetic metals that we tested were about right where the measured ones are large, but 1 to 2 μB too high where those are about 2 μB or less. Plain r²SCAN also gives moments, small or large, to many metals that have no magnetic order."], "caution": "Some of these results are doubtful; see the notes after them.", "structure": {"cell": {"a": 5.483, "b": 8.761, "c": 8.594}, "sites": [["Mg", "8f", 0, 0.3253, 0.0674], ["Cr", "4c", 0, 0.8391, 0.25], ["Ga", "4a", 0, 0, 0], ["Ga", "8g", 0.2357, 0.5863, 0.25]], "relaxed_in": "r²SCAN", "starting_structure": "a calculated one, made by putting other elements into a structure from the Materials Project or the Crystallography Open Database and relaxing it with the learned potential PET-OMat"}, "values": {"magnetic_order": "antiferromagnetic", "kind_of_order_is_decided_in_this_method": true, "net_moment_μB_per_formula_unit": 0.0, "site_moments_μB": {"Mg": [0.04, -0.04], "Cr": [2.93, -2.93]}, "list_of_orders": [{"order": "the ground state's order (spins opposed in all of the Cr–Cr pairs at 5.19 Å and all at 5.21 Å)", "energy_meV_per_magnetic_atom": -316}, {"order": "spins opposed in all of the Cr–Cr pairs at 5.19 Å and half at 5.21 Å", "energy_meV_per_magnetic_atom": -288}, {"order": "spins opposed in all of the Cr–Cr pairs at 5.19 Å and none at 5.21 Å", "energy_meV_per_magnetic_atom": -287}, {"order": "spins opposed in half of the Cr–Cr pairs at 5.19 Å and all at 5.21 Å", "energy_meV_per_magnetic_atom": -214}, {"order": "parallel spins", "energy_meV_per_magnetic_atom": 0}]}, "ground_state": {"method": "r²SCAN", "program": "dft", "energy_above_hull_meV_per_atom": 0}, "notes_on_the_results": {"notes": ["By their coarse meshes of k-points, the list's energies can be several meV off.", "Spins are opposed in all of the Cr–Cr pairs at 5.14 Å and in all at 5.17 Å. The spins form alternating (101) layers, 2.3 Å apart.", "This is the lowest state found from ten collinear starts. The list's distances and energies, per Cr, are from rougher runs with fewer k-points, on the structure relaxed from parallel spins. With the two compared states relaxed and with the full k-points, this state lies 344 meV per Cr below parallel spins. The list leaves out further states, from −173 up."]}}